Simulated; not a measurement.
{"material": "amorphous Hf₃₅Al₃₃Si₃₂ oxide", "family": "amorphous high-κ oxides", "design": {"base": "Al", "second": "Hf", "second_percent": 35, "third": "Si", "third_percent": 32, "fourth": null, "fourth_percent": 0, "nitrogen": 0}, "nominal_atomic_percent": {"Al": 11.64, "Hf": 12.35, "O": 64.73, "Si": 11.29}, "method": "The learned potential PET-MAD-S 1.6 cooled 6 melts of about 101 atoms (starting temperature 4300 to 4500 K) at 94 to 99 K/ps, with its pressure corrected to DFT's, to 45% of their starting temperature, and then to 300 K in a few ps. r²SCAN+rVV10 then relaxed each glass's atoms and volume at 0 K. Springs kept the hot anions from pairing. So fast a quench leaves more disorder than a real glass has, and the composition may really crystallise or unmix. VASP then calculated the cells in r²SCAN+rVV10 at one k-point, without spin. A cell counts as relaxed if no force is over 0.15 eV/Å. A learned potential proposes how the ions follow a strain or a field, and directions in which it slides are pinned. That can leave one cell's modulus a fifth too high. The moduli are Voigt's averages, an upper bound. Neighbours are counted within 1.32 times the cation's usual distance to its three nearest anions, and their means are over the cations. The mean bond length averages each kind of bond's median. The formation energy is from the elements' crystals and molecules, whose runs had their own cutoff and k-meshes, with no correction. The electrons' responses are plain r²SCAN's. The spectrum is of independent electrons on a finer mesh, with the empty bands raised by HSE06's shift. Tauc's line is fitted where α is 30,000 to 200,000 per cm, and no gap is given where it ends well below the cells' lowest transitions. The index is at 633 nm, from ε∞ in a finite field, with that spectrum's dispersion.", "check_against_measurements": {"summary": "Against measurements on dense films and bulk glasses of oxides and oxynitrides, this method's mean error, and its root-mean-square error in a change, were: density 1% low and 5% (45 cases); Young's modulus 18% low and 21% (29 cases); index 1% high and 3% (34 cases); dielectric constant κ 3% low and 37% (76 cases); Tauc gap 13% low and 23% (31 cases, and 1 with no value). Over amorphous materials of all sorts, they were 1% high and 2% for 50 bond lengths, and 1% high and 13% for 53 coordination numbers. No formation energy or thermal conductivity was compared.", "properties": {"density": {"bar": "met", "least_change_taken_as_resolved": "12%"}, "Young's modulus": {"bar": "missed, with an error in a change of 21% (23% among films), against a bar of 11% and 64% for predicting no change", "least_change_taken_as_resolved": "26%"}, "refractive index": {"bar": "missed, with an error in a change of 4.1% among films, against a bar of 3.5% and 19% for predicting no change", "least_change_taken_as_resolved": "7%"}, "dielectric constant κ": {"bar": "missed, with an error in a change of 37% (45% among films), against a bar of 15% and 90% for predicting no change", "least_change_taken_as_resolved": "57%"}, "Tauc gap": {"bar": "missed, with an error in a change of 23%, against a bar of 9% and 39% for predicting no change", "least_change_taken_as_resolved": "26%"}, "mean bond length": {"bar": "missed, with an error in a change of 2.7% among films, against a bar of 2% and 22% for predicting no change", "least_change_taken_as_resolved": "4%"}, "mean coordination number": {"bar": "missed, with an error in a change of 13% (15% among films), against a bar of 10% and 69% for predicting no change", "least_change_taken_as_resolved": "17%"}}}, "density_g_per_cm3": {"mean": 5.314, "standard_error": 0.085, "cells": 6}, "youngs_modulus_gpa": {"mean": 119.416, "standard_error": 6.39, "cells": 6}, "refractive_index": {"mean": 1.775, "standard_error": 0.014, "cells": 4}, "static_dielectric_constant": {"mean": 9.725, "standard_error": 0.3, "cells": 4}, "tauc_gap_ev": {"mean": 5.976, "standard_error": 0.02, "cells": 4}, "mean_coordination": {"mean": 4.977, "standard_error": 0.051, "cells": 6}, "mean_bond_length_angstrom": {"mean": 1.889, "standard_error": 0.007, "cells": 6}, "formation_energy_ev_per_atom": {"mean": -3.286, "standard_error": 0.005, "cells": 6}, "reuss_lower_bound_on_youngs_modulus_gpa": 107.1, "neighbours": {"Al": {"O": {"number": 4.657, "median_distance_angstrom": 1.817}}, "Hf": {"O": {"number": 6.08, "median_distance_angstrom": 2.097}}, "O": {"Al": {"number": 0.834, "median_distance_angstrom": 1.817}, "Hf": {"number": 1.166, "median_distance_angstrom": 2.097}, "Si": {"number": 0.711, "median_distance_angstrom": 1.633}}, "Si": {"O": {"number": 4.088, "median_distance_angstrom": 1.633}}}, "spectrum": {"note": "Near and below the gap it includes the defect states that so fast a quench leaves.", "photon_energy_ev": [5.0, 5.5, 6.0, 6.5, 7.0, 7.5, 8.0, 8.5, 9.0], "epsilon_2": [0.0, 0.002, 0.04, 0.219, 0.725, 1.481, 2.198, 2.677, 2.746]}, "notes_on_the_results": {"remarks": ["HSE06's highest filled and lowest empty levels at Γ, which may be a defect's, lie 5.65, 5.67, 5.66, 5.46 eV apart in the cells. It puts the six levels on each side of the gap 1.17 eV further apart, on average, than r²SCAN does.", "Tauc's line is fitted to the cells' mean r²SCAN spectrum of independent electrons, raised by that much, where α is 30,000 to 200,000 cm⁻¹. α first reaches 10,000 cm⁻¹ at 6.10 eV and 100,000 cm⁻¹ at 6.95 eV.", "The cells' own indices are 1.769, 1.788, 1.805, 1.740, and those cells' mean density is 5.270 g/cm³."]}, "run_times": ["melt and quench on the learned potential PET-MAD-S 1.6 (with VASP's single points, to correct its pressure), 6 runs (97 to 102 atoms): 6,036 to 8,901 s each on 4 vCPUs (AMD EPYC, Intel Xeon).", "r²SCAN+rVV10 relaxation in VASP, 6 runs (97 to 102 atoms): 302 to 494 s each on 16 vCPUs (AMD EPYC).", "r²SCAN response to a field in VASP, 4 runs (99 to 102 atoms): 877 to 3,135 s each on 16 vCPUs (AMD EPYC, Intel Xeon).", "r²SCAN+rVV10 force constants in VASP, 4 runs (99 to 102 atoms): 742 to 1,096 s each on 16 vCPUs (AMD EPYC, Intel Xeon).", "r²SCAN+rVV10 elastic constants in VASP, 6 runs (97 to 102 atoms): 700 to 2,122 s each on 16 vCPUs (AMD EPYC, Intel Xeon).", "HSE06 levels in VASP, 4 runs (99 to 102 atoms): 126 to 206 s each on 16 vCPUs (AMD EPYC, Intel Xeon).", "r²SCAN optical spectrum in VASP, 4 runs (99 to 102 atoms): 424 to 728 s each on 16 vCPUs (AMD EPYC, Intel Xeon).", "r²SCAN response to a field in VASP (again, by damped steps, as the Born charges had missed their sum rule) (102 atoms): 994 s on 16 vCPUs (Intel Xeon)."]}